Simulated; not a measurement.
{"formula": "C10H16Li4N2O10", "space_group": "P-1", "property": "electronic permittivity and Born charges", "method": {"name": "HSE06 perturbation theory, with the ions held, on the structure from r²SCAN+rVV10", "program": "dft", "known_error": "In our tests of HSE06 on 19 crystals without moments, the electronic permittivity was typically 2% from the measured one, and at worst 35% too low, but no tested crystal was molecular or hydrogen-bonded."}, "notes": ["The indices and the reflectance, at normal incidence, hold well below the gap and above the vibrations, and the polarisability is by Clausius and Mossotti's relation. A single permittivity is a mean over directions, and the single index and the reflectance follow from the mean electronic permittivity. The principal indices are listed lowest first, and the birefringence is their spread.", "Tensors have x along a and y in the plane of a and b, and a Born tensor is that of the atom at its site's listed position, with a row for each direction of the field. An element's sites are numbered in the structure's order.", "The structure's stability wasn't tested in HSE06.", "The remaining notes are on the crystal's structure and ground state.", "The gap in r²SCAN+rVV10 is typically 20 to 30% too narrow, by our tests."], "caution": "The crystal's structure or ground state is in some doubt; see the notes after the results.", "structure": {"cell": {"a": 5.383, "b": 8.376, "c": 8.357, "alpha": 90.74, "beta": 92.82, "gamma": 111.86}, "sites": [["Li", "2i", 0.0876, 0.3043, 0.408], ["Li", "2i", 0.1112, 0.9143, 0.3583], ["C", "2i", 0.0388, 0.0968, 0.01], ["C", "2i", 0.0261, 0.4267, 0.736], ["C", "2i", 0.1561, 0.3676, 0.877], ["C", "2i", 0.3362, 0.0141, 0.7065], ["C", "2i", 0.379, 0.1716, 0.8142], ["O", "2i", 0.0522, 0.6709, 0.389], ["O", "2i", 0.0016, 0.5682, 0.7533], ["O", "2i", 0.1125, 0.9443, 0.6292], ["O", "2i", 0.4563, 0.3236, 0.4282], ["O", "2i", 0.4692, 0.0328, 0.3025], ["N", "2i", 0.1322, 0.1875, 0.8618], ["H", "2i", -0.0658, 0.6124, 0.014], ["H", "2i", 0.1346, 0.8744, 0.9577], ["H", "2i", 0.1932, 0.1468, 0.1088], ["H", "2i", 0.3661, 0.4571, 0.8886], ["H", "2i", 0.4866, 0.2817, 0.7425], ["H", "2i", 0.6164, 0.3759, 0.4978], ["H", "2i", 0.4847, 0.2243, 0.3794], ["H", "2i", 0.5146, 0.1733, 0.9178]], "relaxed_in": "r²SCAN+rVV10", "starting_structure": "a measured one from the Crystallography Open Database"}, "values": {"electronic_permittivity": 2.41, "refractive_index": 1.55, "principal_refractive_indices": [1.502, 1.559, 1.599], "birefringence": 0.097, "reflectance_below_the_gap": 0.047, "electronic_polarisability_Å3_per_formula_unit": 26.7, "electronic_permittivity_tensor": [[2.44, -0.11, 0.03], [-0.11, 2.43, 0.09], [0.03, 0.09, 2.37]], "born_charges_e": [{"site": "Li1", "mean": 1.11, "tensor": [[1.06, 0.04, 0.04], [-0.1, 1.14, -0.05], [-0.04, 0.08, 1.13]]}, {"site": "Li2", "mean": 1.1, "tensor": [[1.21, 0.02, 0.08], [-0.02, 0.98, 0.06], [0.06, 0.08, 1.12]]}, {"site": "C1", "mean": 0.39, "tensor": [[0.24, 0.14, 0.04], [0.17, 0.32, -0.2], [-0.04, -0.18, 0.59]]}, {"site": "C2", "mean": 1.62, "tensor": [[0.92, -0.69, 0.4], [-0.74, 2.06, 0.62], [0.3, 0.7, 1.89]]}, {"site": "C3", "mean": 0.2, "tensor": [[0.15, -0.17, -0.1], [-0.13, 0.73, 0.05], [0.01, -0.04, -0.29]]}, {"site": "C4", "mean": 1.66, "tensor": [[2.78, -0.09, 0.32], [-0.11, 1.17, 0.62], [0.36, 0.7, 1.04]]}, {"site": "C5", "mean": 0.24, "tensor": [[0.72, -0.02, -0.02], [-0.1, -0.2, 0.02], [-0.08, -0.09, 0.21]]}, {"site": "O1", "mean": -1.44, "tensor": [[-0.94, 0.14, -0.11], [0.05, -1.44, -0.69], [-0.21, -0.52, -1.94]]}, {"site": "O2", "mean": -1.35, "tensor": [[-1.03, 0.57, -0.1], [0.73, -1.9, 0.04], [0.08, -0.29, -1.11]]}, {"site": "O3", "mean": -1.41, "tensor": [[-1.77, -0.43, -0.61], [-0.17, -1.14, -0.42], [-0.38, -0.47, -1.31]]}, {"site": "O4", "mean": -1.09, "tensor": [[-1.06, 0.11, 0.1], [0.12, -1.18, -0.07], [0.03, -0.16, -1.03]]}, {"site": "O5", "mean": -1.44, "tensor": [[-2.34, 0.64, 0.24], [0.33, -1.16, -0.28], [0.01, -0.28, -0.83]]}, {"site": "N", "mean": -0.85, "tensor": [[-0.85, 0.08, -0.03], [0.15, -0.89, 0], [0, 0.09, -0.79]]}, {"site": "H1", "mean": 0.12, "tensor": [[0.06, 0.04, -0.03], [0.04, 0.07, 0.06], [-0.02, 0.1, 0.22]]}, {"site": "H2", "mean": -0.01, "tensor": [[-0.15, 0.03, 0.06], [0.04, 0.06, 0.03], [0.1, 0, 0.05]]}, {"site": "H3", "mean": -0.04, "tensor": [[0.01, -0.09, -0.01], [-0.08, -0.03, 0], [-0.12, -0.06, -0.1]]}, {"site": "H4", "mean": 0.0, "tensor": [[-0.04, 0.02, 0], [-0.1, -0.1, 0.05], [-0.07, 0.05, 0.13]]}, {"site": "H5", "mean": 0.07, "tensor": [[0.11, -0.02, 0.03], [0.06, 0.02, 0.02], [0.05, 0.04, 0.06]]}, {"site": "H6", "mean": 0.47, "tensor": [[0.52, 0.06, 0.08], [0.06, 0.39, -0.07], [0.14, -0.05, 0.51]]}, {"site": "H7", "mean": 0.68, "tensor": [[0.51, -0.43, -0.23], [-0.25, 1.0, 0.3], [-0.15, 0.34, 0.53]]}, {"site": "H8", "mean": -0.03, "tensor": [[-0.1, 0.04, -0.16], [0.06, 0.09, -0.06], [-0.02, -0.03, -0.09]]}]}, "ground_state": {"method": "r²SCAN+rVV10", "program": "dft", "energy_above_hull_meV_per_atom": 122, "magnetic_order": "none"}, "notes_on_the_results": {"notes": ["The remaining notes are on the crystal's structure and ground state.", "The crystal's relaxation moved far from the starting structure.", "Its volume ends 8% smaller than in the measured structure from which it began."]}, "run_times": {"this_property": ["HSE06 single point (42 atoms, 8 k-points): 21 s on 16 vCPUs (Intel Xeon).", "HSE06 DFPT permittivity and Born charges with their ground state (42 atoms, 8 k-points, further k-points of its own for the field's response): 2.7 min on 16 vCPUs (Intel Xeon).", "Together these used 49 vCPU-minutes."]}}